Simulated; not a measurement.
{"formula": "InSbSe", "space_group": "Pm", "property": "point defect", "of": {"defect": "S on Se's site", "site": ["Se", "1a", 0.5966, 0, 0.864]}, "method": {"name": "r²SCAN+rVV10 supercell at one k-point, searched from several starting structures in PBEsol, corrected for its size, and set against HSE06's band edges", "program": "VASP 6.6.1, with our DFT code for the band edges and the permittivity, and pydefect 0.10.1 for the correction", "known_error": "This sort of defect wasn't checked systematically, but donors' levels deeper than 0.1 eV were 0.4 eV from measured ones on average, and anion vacancies' 0.6 eV; formation energies were 0.5 eV off for Schottky and Frenkel pairs, nearly all in halides, and a like calculation of neutral oxygen vacancies was 0.8 eV off."}, "notes": ["Charges from +2 to −2 were calculated, in a supercell of 48 atoms whose images lie 11.8 Å apart. There, at one mean-value k-point, away from Γ, VASP relaxed 18 defect structures with PBEsol, and then, with r²SCAN+rVV10, the best at each charge that the defect held. A relaxation stops, often at its first step in the second functional, once it is predicted to gain under 4 meV more in the first or 8 meV in the second, and that gain is counted. One that runs out of steps may have up to 50 meV left. The size correction (after Kumagai and Oba) uses a static permittivity of 8.3 to 11.6 by axis. Of two sites it is on the one that is lowest at a charge of 0, by 0.03 eV in PBEsol. Its other charges were started only there, and on another site its levels may differ.", "An electron that might trap itself beside it wasn't sought. Only the nearest neighbours are listed, so longer bonds may be left out.", "The remaining notes are on the crystal's structure and ground state.", "Without spin–orbit coupling, a narrow gap in r²SCAN+rVV10 of a compound of Sb, Te, Hg or Tl can be too wide as well as too narrow."], "caution": "Some of these results are doubtful; see the notes after them.", "values": {"host_band_gap_eV": 1.36, "stable_charges": [0], "transition_levels": [], "formation_energy_with_fermi_level_at_valence_band_top_eV": {"0": 0.06}, "formation_energy_with_fermi_level_in_mid_gap_eV": 0.06, "growth_for_these_energies": {"favours_the_defect": "most", "chemical_potentials_from_elements_at_0_K_eV": {"S": -0.93, "Se": -0.77}, "in_equilibrium_with": ["the phases into which the crystal would decompose, in its place", "elemental Sb", "solid InSe from the Materials Project", "solid InSbS from our own calculations"]}}, "structure": {"cell": {"a": 6.799, "b": 4.072, "c": 7.56, "beta": 106.9}, "sites": [["In", "1a", 0, 0, 0], ["In", "1b", 0.4662, 0.5, 0.0224], ["Sb", "1a", 0.2002, 0, 0.3854], ["Sb", "1b", 0.4986, 0.5, 0.401], ["Se", "1a", 0.5966, 0, 0.864], ["Se", "1b", 0.0806, 0.5, 0.8069]], "relaxed_in": "r²SCAN+rVV10", "starting_structure": "a calculated one from the Alexandria database"}, "ground_state": {"method": "r²SCAN+rVV10", "program": "our DFT code", "energy_above_hull_meV_per_atom": 29, "magnetic_order": "none"}, "notes_on_the_results": {"notes": ["Aligned by the mean electrostatic potential, HSE06's valence-band top lies 0.15 eV below r²SCAN+rVV10's, and its conduction-band bottom 0.16 eV above r²SCAN+rVV10's, whose gap is 1.05 eV with the supercell's settings. These values leave out spin–orbit coupling, which narrows the ground state's gap by 0.03 eV. Unless it is said below, a deep level stays put while those edges move, so its depth changes by that edge's shift.", "The defect is neutral at every Fermi level, with no level in the gap.", "At a charge of 0, it has 3 In at 2.54 Å, where Se had 3 In at 2.64 Å.", "These energies put the crystal 29 meV per atom above its competing phases of other formulas, which is within the functional's error, so it is taken as level with them, which narrows the chemical potentials' range or fixes them.", "With the Fermi level at the valence-band top, the formation energy is 2.98 eV at a charge of +2. By these runs that charge is never stable, and in a larger cell the defect may not keep it."]}, "run_times": {"this_property": ["Our DFT code, r²SCAN single point, 2 runs (6 atoms): 9 s (50 k-points) and 12 s (200 k-points) on 4 vCPUs (AMD EPYC).", "Our DFT code, r²SCAN single point with band energies, 3 runs (6 atoms): from 7 s (96 k-points, bands at 4 k-points) to 22 s (50 k-points, bands at 103 k-points) on 4 vCPUs (AMD EPYC), summing to 37 s.", "Our DFT code, HSE06 single point with band energies (6 atoms, 80 k-points, bands at 5 k-points): 2.5 min on 16 vCPUs (Intel Xeon).", "Our DFT code, r²SCAN DFPT Γ-point phonons, permittivity and Born charges with their ground state (6 atoms, 120 k-points, further k-points of its own for the field's response): 2.1 min on 16 vCPUs (AMD EPYC).", "pydefect, finite-size charge corrections, 14 runs: 2 to 3 s each on 4 vCPUs (Intel Xeon), summing to 30 s.", "Its runs, timed or not, include those on the perfect crystal, and any on an element, but not those behind its hull of competing phases."]}}